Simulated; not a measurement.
{"formula": "YAgZn2", "space_group": "Cmcm", "property": "relaxed structure and formation energy", "method": {"name": "r²SCAN", "program": "dft", "known_error": "On alloys and other crystals with few anions or none in our tests, it missed measured formation enthalpies by 0.05 eV per atom and volumes by 1.5% on average. Its competing phases and elements may have used any of our builds. Put on one zero, their energies agreed within 0.13 meV per atom in nine of ten, but about one magnetic run in fifty ended in another state."}, "notes": ["A learned potential took the relaxation's first steps, and DFT finished it. No distortion of lower symmetry was looked for, except any that an order of spins or orbitals brings, so the crystal may be unstable against one.", "The hull is built from a list of measured and predicted phases of these elements, in the same method. Most of those were relaxed by a learned potential and then loosely by DFT, which in a few left the potential's cell as it was.", "In our tests the cohesive energies of 22 transition metals missed by 0.4 eV per atom on average, and a compound carries its elements' errors in proportion.", "The states at the Fermi level are averaged over about 0.1 eV.", "The formation energy is relative to hcp Y (ferromagnetic in r²SCAN, unlike the real metal; the moments lower that metal by about 40 meV per Y atom), fcc Ag and hcp Zn."], "structure": {"cell": {"a": 4.551, "b": 10.073, "c": 6.619}, "sites": [["Y", "4c", 0, 0.0952, 0.25], ["Ag", "4c", 0, 0.7979, 0.25], ["Zn", "8f", 0, 0.3813, 0.0606]], "relaxed_in": "r²SCAN", "before_relaxation": {"source": "a calculated one from the Alexandria database", "space_group": "Cmcm", "cell": {"a": 4.59, "b": 10.115, "c": 6.725}, "sites": [["Y", "4c", 0, 0.0937, 0.25], ["Ag", "4c", 0, 0.7968, 0.25], ["Zn", "8f", 0, 0.3805, 0.0596]]}}, "values": {"formation_energy_eV_per_atom": -0.327, "energy_above_hull_meV_per_atom": 47, "cohesive_energy_eV_per_atom": 2.81, "band_gap_eV": 0.0, "states_at_fermi_level_per_eV_per_atom": 0.66, "unenhanced_sommerfeld_coefficient_mJ_per_K2_per_mol_of_atoms": 1.55, "density_g_per_cm3": 7.17, "volume_Å3_per_atom": 18.97, "magnetic_order": "none", "dimensions_of_bonding": 3, "is_polar": false, "nearest_neighbours_Å": {"Zn–Zn": 2.51, "Ag–Zn": 2.73, "Y–Ag": 2.99}, "neighbours": {"Y": "5 Ag (1 at 2.99, 2 at 3.06 and 2 at 3.48 Å) and 10 Zn (4 at 3.08, 2 at 3.14 and 4 at 3.37 Å)", "Ag": "6 Zn (4 at 2.73 and 2 at 2.74 Å) and 5 Y (1 at 2.99, 2 at 3.06 and 2 at 3.48 Å)", "Zn": "2 Zn at 2.51 and 2.52 Å, 3 Ag (2 at 2.73 and 1 at 2.74 Å) and 5 Y (2 at 3.08, 1 at 3.14 and 2 at 3.37 Å)"}, "shortest_distances_of_other_pairs_Å": {"Y–Y": 3.82}, "lowest_mixture_of_other_formulas": [{"formula": "Y2Ag4Zn3", "space_group": "Fmmm", "share_of_atoms": 0.562, "formation_energy_eV_per_atom": -0.333, "structure_is_from": "Alexandria"}, {"formula": "YZn3", "space_group": "Pnma", "share_of_atoms": 0.25, "formation_energy_eV_per_atom": -0.407, "structure_is_from": "the Materials Project"}, {"formula": "YZn2", "space_group": "Imma", "share_of_atoms": 0.188, "formation_energy_eV_per_atom": -0.453, "structure_is_by_analogy": true}], "energy_above_that_mixture_meV_per_atom": 47}, "notes_on_the_results": {"notes": ["Another structure of this formula, one built by analogy in space group Fm-3m, lies 34 meV per atom above the crystal.", "No lower state came from starting with parallel or opposed spins."]}, "run_times": {"relaxation_and_ground_state": ["The learned potential PET-MAD, first guess at the structure, which DFT may not use (8 atoms): 16 s on 4 vCPUs (AMD EPYC).", "r²SCAN single point, 8 runs (8 atoms): from 9 s (240 k-points, light settings) to 24 s (240 k-points, spin-polarised, light settings) on 4 vCPUs (AMD EPYC), summing to 2.0 min.", "r²SCAN single point, 4 runs (16 atoms, spin-polarised, light settings): from 11 s (120 k-points) to 19 s (160 k-points) on 16 vCPUs (AMD EPYC), summing to 62 s.", "r²SCAN relaxation (8 atoms, 240 k-points, 4 steps): 7 s on 16 vCPUs (AMD EPYC).", "r²SCAN single point with band energies (8 atoms, 288 k-points, bands at 262 k-points): 9 s on 16 vCPUs (AMD EPYC).", "Together these used 30 vCPU-minutes."]}}